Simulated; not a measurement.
{"formula": "Na6CdBr6Cl2", "space_group": "Fm-3m", "property": "spin–orbit splittings at the band edges", "method": {"name": "r²SCAN with spin–orbit coupling", "program": "dft", "known_error": "In our tests on 11 semiconductors with no atom heavier than tellurium, r²SCAN's split-off energies were typically 5% under the measured ones (in Carrier and Wei, arXiv:cond-mat/0403409), while its gaps are usually too narrow, and its spin splittings have had only one test against measurement (Sakano et al., arXiv:1205.3005)."}, "notes": ["The bands, and so the gap, were made self-consistent with spin–orbit coupling, with no atom moved.", "The crystal has an inversion, which with time reversal keeps every level twofold, so no band's spins are split.", "The remaining notes are on the crystal's structure and ground state.", "The gap of a halide in r²SCAN+rVV10 is typically 25 to 35% too narrow, by our tests."], "values": {"r²SCAN_gap_without_the_coupling_eV": 3.97, "r²SCAN_gap_with_the_coupling_eV": 3.94, "valence_top_at": "Γ", "conduction_bottom_at": "Γ", "valence_spin_splitting_meV": 0, "valence_spin_splitting_coefficient_α_eV_Å": 0, "conduction_spin_splitting_meV": 0, "conduction_spin_splitting_coefficient_α_eV_Å": 0}, "structure": {"cell": {"a": 11.565}, "sites": [["Na", "24d", 0, 0.25, 0.25], ["Cd", "4a", 0, 0, 0], ["Br", "24e", 0.2414, 0, 0], ["Cl", "8c", 0.25, 0.25, 0.25]], "relaxed_in": "r²SCAN+rVV10", "starting_structure": "a calculated one, made by putting other elements into a structure from the Materials Project or the Crystallography Open Database and relaxing it with the learned potential PET-OMat"}, "ground_state": {"method": "r²SCAN+rVV10", "program": "dft", "energy_above_hull_meV_per_atom": 9, "magnetic_order": "none"}, "notes_on_the_results": {"notes": ["Without the coupling, neither edge is a threefold level that lies clear of the other bands, so no split-off energy is given."]}, "run_times": {"this_property": ["r²SCAN single point, 2 runs (15 atoms): 8 s (3×3×3 k-mesh) and 9 s (5×5×5 k-mesh) on 4 vCPUs (Intel Xeon).", "r²SCAN single point with band energies, 2 runs (15 atoms, 3×3×3 k-mesh): 8 s (bands at 2 k-points) and 13 s (bands at 22 k-points) on 4 vCPUs (Intel Xeon).", "r²SCAN+SOC single point with band energies (15 atoms, 3×3×3 k-mesh, with a search for the band edges over many further k-points): 8 s on 16 vCPUs (Intel Xeon).", "Together these used 4.7 vCPU-minutes."]}}